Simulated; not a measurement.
{"formula": "KBa2MnCl8", "space_group": "P-1", "property": "effective masses", "method": {"name": "r²SCAN+U+rVV10 without spin–orbit coupling or phonons, as the bare bands' conductivity masses, averaged over each edge's carriers at 300 K", "program": "The DFT code and BoltzTraP2 26.3.1"}, "notes": ["A carrier's mass is the harmonic mean over directions.", "The distance to the next band is the least at one k-point, among the states within 0.1 eV of the edge.", "A density-of-states mass is that of one band with both spins which would hold as many carriers.", "The moments are held in their order, which a real crystal may have lost at 300 K. Another order, even of nearly the same energy, can halve or double a heavy mass.", "These masses can depend strongly on the U, and with the same U two codes differed by a quarter in one of our tests. Real carriers in such a crystal may hop as small polarons, which are left out.", "Coordinates of k are in the reciprocal axes of the conventional cell.", "The remaining notes are on the crystal's structure and ground state.", "In our tests on five chlorides and bromides, the gap in r²SCAN with a U was up to 1.5 eV too narrow.", "r²SCAN+U+rVV10 can choose the wrong magnetic order, or give one to a crystal that really has none."], "caution": "Some of these results are doubtful; see the notes after them.", "values": {"electron_mass_mₑ": 20, "electron_masses_by_direction_mₑ": {"at 18° from [1−1−1]": 14, "at 10° from [11−1]": 20, "at 13° from [101]": 34}, "electron_density_of_states_mass_mₑ": 7.6, "effective_density_of_conduction_states_at_300_K_per_cm3": 5.3e+20, "conduction_bottom_at": "near k = (0.27, 0.24, 0.34)", "distance_to_the_next_conduction_band_of_its_spin_eV": 4.4, "distance_to_the_conduction_bottom_of_the_other_spin_eV": 2.42, "hole_mass_mₑ": 3.4, "hole_masses_by_direction_mₑ": {"at 16° from [1−10]": 2.0, "at 7° from the normal to the ab plane": 4.3, "at 23° from a": 6.1}, "hole_density_of_states_mass_mₑ": 3.2, "effective_density_of_valence_states_at_300_K_per_cm3": 1.5e+20, "valence_top_at": "near k = (0.28, 0.04, 0.01)", "distance_to_the_next_valence_band_of_its_spin_eV": 0.03, "distance_to_the_valence_top_of_the_other_spin_eV": 0.12}, "structure": {"cell": {"a": 5.847, "b": 6.837, "c": 8.695, "alpha": 89.17, "beta": 74.16, "gamma": 85.49}, "sites": [["K", "1a", 0, 0, 0], ["Ba", "2i", 0.326, 0.4822, 0.2866], ["Mn", "1b", 0, 0, 0.5], ["Cl", "2i", 0.1657, 0.2313, 0.6155], ["Cl", "2i", 0.2068, 0.7116, 0.6295], ["Cl", "2i", 0.276, 0.3618, 0.9702], ["Cl", "2i", 0.317, -0.0105, 0.272]], "relaxed_in": "r²SCAN+U+rVV10 (U = 1.7 eV on Mn)", "starting_structure": "a calculated one from the Alexandria database"}, "ground_state": {"method": "r²SCAN+U+rVV10", "program": "dft", "energy_above_hull_meV_per_atom": 66, "magnetic_order": "ferromagnetic", "kind_of_order_is_decided_in_this_method": false}, "notes_on_the_results": {"notes": ["The gap of these bands, 1.00 eV, is well under HSE06's, 2.04, but HSE06 can overstate the gaps of such compounds, so either may be the nearer.", "The remaining notes are on the crystal's structure and ground state.", "The magnetic order is undecided, since the lowest states are too close to rank with confidence.", "The gap depends on the order: in r²SCAN+U+rVV10 and on the same k-points, another state, with opposed spins and no net moment, has a gap that is 0.06 eV wider."], "on_the_method": {"known_error": "We have no test on magnets or on bands as narrow as its electrons' and holes', whose masses depend strongly on the functional and the U, and whose real carriers often hop as small polarons."}}, "run_times": {"this_property": ["r²SCAN+U+rVV10 single point with band energies, 6 runs (12 atoms, 144 k-points, spin-polarised): from 27 s (bands at 292 k-points) to 59 s (bands at 320 k-points) on 16 vCPUs, summing to 4.8 min.", "BoltzTraP2, band interpolation and Boltzmann transport (12 atoms, 6 bands, 561 irreducible k-points): 8 s on 4 vCPUs (Intel Xeon).", "Together these used 77 vCPU-minutes."]}}